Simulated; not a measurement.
{"formula": "AgMg2GaS4", "space_group": "I-42m", "property": "quasiparticle band gap", "method": {"name": "G₀W₀ from r²SCAN with the DFT code's correction for the incomplete basis, without phonons or spin–orbit coupling, but for the values that name the coupling", "program": "The DFT code, with the basis correction from", "known_error": "In our tests on 29 compounds of Ag, G₀W₀ from r²SCAN with the basis correction and the self-energy's diagonal alone missed 16 measured band gaps by 0.2 eV on average (by 7% in the median) and by 0.4 at worst, and was too wide in 4 and too narrow in 12. It lay from 0.27 eV below to 0.70 eV above the 13 measured optical gaps, which excitons can lower, and differed from them by 9% in the median. Spin–orbit coupling was included in those tests."}, "notes": ["For the gap with spin–orbit coupling, each band edge is moved as the coupling moves it in r²SCAN.", "Excitons absorb light below this gap: by some tens of meV in a covalent semiconductor, by up to several tenths of an eV in an oxide, and by 1 to 4 eV where molecular ions or separate groups, such as NO₂⁻ or VO₄³⁻, hold them.", "Coordinates of k are in the reciprocal axes of the conventional cell."], "structure": {"cell": {"a": 5.737, "c": 10.749}, "sites": [["Ag", "2a", 0, 0, 0], ["Mg", "4d", 0, 0.5, 0.25], ["Ga", "2b", 0, 0, 0.5], ["S", "8i", 0.2285, 0.2285, 0.3763]], "relaxed_in": "r²SCAN", "starting_structure": "a calculated one from the Alexandria database"}, "values": {"band_gap_eV": 3.89, "gap_type": "indirect, but nearly direct", "valence_top_at": "near k = (0.61, 0, 0)", "conduction_bottom_at": "Γ", "least_direct_gap_eV": 3.95, "least_direct_gap_at": "Γ", "numerical_error_eV": 0.25, "quasiparticle_weight_at_valence_top": 0.77, "quasiparticle_weight_at_conduction_bottom": 0.81, "gap_between_the_same_states_in_r²SCAN_eV": 2.62, "gap_between_the_same_states_with_bare_exchange_eV": 10.0, "band_gap_with_spin_orbit_eV": 3.87, "gap_type_with_spin_orbit": "indirect", "least_direct_gap_with_spin_orbit_eV": 3.94}, "ground_state": {"method": "r²SCAN", "program": "dft", "energy_above_hull_meV_per_atom": 12, "band_gap_eV": 2.62, "magnetic_order": "none"}, "notes_on_the_results": {"notes": ["On 32 k-points, with the screening and the empty bands cut off at 100 eV, G₀W₀'s gap is an unconverged 3.55 eV between the final edge states. Extrapolating the mesh, from 16 and 32 points, changes that by +0.04 eV. The DFT code's own correction for the incomplete basis, taken from two further runs on that finer mesh, one without it and one with it and with the program's own choice of bands and screening cutoff, changes it by +0.31 eV. An edge lies between the mesh's points, where the correction is interpolated. The numerical error is about ±0.25 eV, mostly from the basis. The basis's share of that error isn't measured for this crystal, but is taken as 40% of the correction, and at least 0.25 eV.", "The compact d levels of Ag converge very slowly with the basis in GW, so where they form a band edge, the gap rests on the DFT code's correction for that basis, and may be off by a few tenths of an eV.", "Spin–orbit coupling changes r²SCAN's gap by under 0.02 eV.", "As is usual, this G₀W₀ takes only the self-energy's diagonal, and linearises the quasiparticle equation. The weights Z are from the runs without the basis correction.", "The DFT code gives the quasiparticle levels and their correction for the basis, and our own scripts extrapolate them in k-points and interpolate them onto a denser mesh of k-points."]}, "run_times": {"this_property": ["G₀W₀@r²SCAN quasiparticle energies with their ground state, 2 runs (8 atoms, 440 bands, 100 eV screening cutoff): 17 s (16 k-points) and 30 s (32 k-points) on 4 vCPUs (AMD EPYC).", "r²SCAN single point with band energies, 2 runs (8 atoms, 75 k-points): 4 s (bands at 5 k-points) and 10 s (bands at 2 k-points) on 4 vCPUs.", "G₀W₀@r²SCAN quasiparticle energies without the basis correction, with their ground state (8 atoms, 32 k-points, 440 bands, 100 eV screening cutoff): 59 s on 4 vCPUs (Intel Xeon).", "G₀W₀@r²SCAN quasiparticle energies with the basis correction, with their ground state (8 atoms, 32 k-points, 271 bands, 101 eV screening cutoff): 58 s on 4 vCPUs (Intel Xeon).", "r²SCAN+SOC single point with band energies (8 atoms, 75 k-points, with a search for the band edges over many further k-points): 17 s on 16 vCPUs (Intel Xeon).", "Together these used 16 vCPU-minutes."]}}